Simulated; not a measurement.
{"formula": "Ti4Nb4Pt", "space_group": "Fmmm", "property": "Bader charges", "method": {"name": "r²SCAN, with Bader's analysis of the density", "program": "our DFT code", "known_error": "In our tests on over 100 crystals, our DFT code's and VASP's mean charges of an element differed by 0.01 e in the median, and by about 0.3 e at most, in perchlorates, where our DFT code's match a calculation with all the electrons."}, "notes": ["Sites are numbered by element in the order of the structure's list, and are given only where an element's atoms differ by 0.05 e or more.", "A Bader charge is not an oxidation state: in a salt it's usually smaller, and in an alloy it also counts how the atoms share the space.", "Our own script averages the atoms' charges, and gives any maximum of the density on a bond between two like atoms of a non-metal or metalloid to those atoms.", "Electrons between the atoms, as in an electride, count as an atom's unless the density has a maximum there.", "The values leave out spin–orbit coupling."], "caution": "The crystal's structure or ground state is in some doubt; see the notes after the results.", "structure": {"cell": {"a": 4.483, "b": 9.788, "c": 14.074}, "sites": [["Ti", "8h", 0, 0.3372, 0], ["Ti", "8i", 0, 0, 0.3284], ["Nb", "16m", 0, 0.1694, 0.1642], ["Pt", "4a", 0, 0, 0]], "relaxed_in": "r²SCAN", "starting_structure": "a calculated one from the Alexandria database"}, "values": {"mean_charges_e": {"Ti": 0.89, "Nb": -0.27, "Pt": -2.45}, "charges_of_unlike_sites_e": {"Ti1": 0.98, "Ti2": 0.79}, "mean_basin_volumes_Å3": {"Ti": 12.3, "Nb": 19.5, "Pt": 27.2}}, "ground_state": {"method": "r²SCAN", "program": "our DFT code", "energy_above_hull_meV_per_atom": 91, "magnetic_order": "antiferromagnetic"}, "notes_on_the_results": {"notes": ["The remaining notes are on the crystal's structure and ground state.", "DFT often gives a metal weak moments that the real one lacks, so this one's may not be real."]}, "run_times": {"this_property": ["Our DFT code, r²SCAN single point with Bader charges (18 atoms, 324 k-points, spin-polarised): 2.3 min on 16 vCPUs (Intel Xeon)."]}}